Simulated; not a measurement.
{"formula": "Sr8Sb5I", "space_group": "I-4", "property": "orbital make-up of the electronic states", "method": {"name": "r²SCAN+rVV10, with Löwdin's projections of the states", "program": "our DFT code", "known_error": "In our tests on 61 crystals, our DFT code and VASP agreed within 0.05 eV on a centre and 1 point on a share nine times in ten, but another choice of orbitals often changes a share by 10 to 60% of itself, and typically moves a centre by 0.1 eV, or by 0.3 for an early metal's d and 0.7 for a metal's p."}, "notes": ["Our DFT code projects the states on free atoms' orbitals, made orthogonal by Löwdin's method, and our own script averages over energy, so counts and shares are approximate.", "A shell's centre is the mean energy of the middle 80% of its filled states, over all its element's atoms, and its marks are the means around their 10% and 90% points. Its count includes its share of the bonds, so a formally empty shell has one too.", "Energies are from the valence-band top, and states are counted down to −17 eV. A shell may have gaps between its marks, so its centre is a mean and needn't be a level. Weight in a distant band can pull a mark far out, and the centre too.", "The shares of the highest filled and the lowest empty state are means over any states that are degenerate with them. Those within 0.3 eV can differ, since a flatter band nearby can outweigh that state.", "The rest of the states lies in shells that aren't named, such as most elements' outer s, or in no orbital, as between the atoms. Most metals' empty p shells aren't projected on, so their neighbours' counts and shares take in part of that weight.", "The empty d shell of Sr is projected on for the shares, and not for the counts.", "The d shell of Sr is wide enough to take in part of the neighbours' states, so its weight in the filled states can be too high.", "These states are calculated without spin–orbit coupling, which would split I 5p and Sb 5p.", "The remaining notes are on the crystal's structure and ground state.", "The gap in r²SCAN+rVV10 is typically 20 to 30% too narrow, by our tests.", "With spin–orbit coupling a gap in r²SCAN+rVV10 is usually too narrow, so it needn't be nearer the real one than the gap without."], "structure": {"cell": {"a": 9.994, "c": 9.977}, "sites": [["Sr", "8g", 0.0743, 0.3146, 0.933], ["Sr", "8g", 0.075, 0.166, 0.3023], ["Sb", "2a", 0, 0, 0], ["Sb", "8g", 0.1321, 0.249, 0.6181], ["I", "2c", 0, 0.5, 0.25]], "relaxed_in": "r²SCAN+rVV10", "starting_structure": "a calculated one from the Alexandria database"}, "values": {"filled_shells": {"Sb 5s": {"electrons_per_atom": 1.8, "centre_eV": -8.1, "lower_mark_eV": -8.4, "upper_mark_eV": -7.7}, "Sb 5p": {"electrons_per_atom": 5.0, "centre_eV": -1.22, "lower_mark_eV": -2.2, "upper_mark_eV": -0.5}, "I 5p": {"electrons_per_atom": 5.7, "centre_eV": -4.69, "lower_mark_eV": -4.8, "upper_mark_eV": -4.1}}, "shares_within_0.3_eV_of_the_valence_band_top_percent": {"Sb 5p": 73, "Sr 4d": 22, "I 5p": 1, "the rest": 3}, "shares_within_0.3_eV_of_the_conduction_band_bottom_percent": {"Sr 4d": 82, "Sb 5p": 4, "Sb 5s": 1, "the rest": 13}, "shares_of_the_highest_filled_state_percent": {"Sb 5p": 79, "Sr 4d": 16, "I 5p": 3, "the rest": 3}, "shares_of_the_lowest_empty_state_percent": {"Sr 4d": 78, "Sb 5s": 4, "Sb 5p": 1, "the rest": 17}}, "ground_state": {"method": "r²SCAN+rVV10", "program": "our DFT code", "energy_above_hull_meV_per_atom": 0, "magnetic_order": "none"}, "run_times": {"this_property": ["Our DFT code, r²SCAN+rVV10 single point with density of states, 2 runs (14 atoms, 4×4×4 k-mesh, 8×8×8 k-mesh for the density of states): 96 s to 2.2 min each on 16 vCPUs (Intel Xeon).", "Of these, the runs added for the analysis of the shells (methods run: r²SCAN+rVV10) used 26 vCPU-minutes.", "Of these, the runs added for the analysis of the band edges (methods run: r²SCAN+rVV10) used 36 vCPU-minutes.", "A calculation may also rest on runs that weren't added for it."]}}